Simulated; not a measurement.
{"formula": "CaYRh2", "space_group": "P4/mmm", "property": "optical response and colour of a metal", "method": {"name": "r²SCAN", "program": "dft", "known_error": "In our tests on 21 metals, its reflectance near 633 nm missed the measured one by 4 percentage points in the median, but by 19 to 28 in copper, TiN and AuAl₂, and in an earlier test by 38 in VN."}, "notes": ["The spectrum is that of independent particles, without local fields or spin–orbit coupling. The free electrons' damping isn't calculated, but taken as 0.1 eV. The transitions between bands are smeared by 0.1 eV, and their lifetimes, which would smooth peaks and dips, are left out.", "A reflectance is a flat surface's at normal incidence, and the colour is that of its mirror reflection in daylight. They and ε are means over polarisations. The film is free-standing and has that mean ε, and the sunlight is AM1.5G. The sphere is far smaller than the wavelength, and a value for a range is a mean over photon energy.", "The lowest plasmon is taken as the first energy at which ε₁ rises through zero with an ε₂ under 2, or under 5 if that zero is sharp. The strongest peak of energy loss can lie far higher. Over 8 eV ε₁ often grazes zero, so the plasmon can be many eV wide, and another zero could have counted. Its energy hasn't been tested against measurement."], "caution": "The crystal's structure or ground state is in some doubt; see the notes after the results.", "structure": {"cell": {"a": 3.403, "c": 6.859}, "sites": [["Ca", "1a", 0, 0, 0], ["Y", "1b", 0, 0, 0.5], ["Rh", "2h", 0.5, 0.5, 0.2653]], "relaxed_in": "r²SCAN", "starting_structure": "a calculated one from the Alexandria database"}, "values": {"unscreened_plasma_energy_of_free_electrons_eV": 5.76, "least_unscreened_plasma_energy_over_polarisations_eV": 5.62, "polarisation_of_plasmon_and_onset": "none, as they are those of the mean ε", "lowest_plasmon_eV": 10.36, "interband_onset_eV": null, "reflectance_percent": {"450 nm": 38, "550 nm": 49, "633 nm": 57, "650 nm": 59}, "permittivity_at_633_nm": {"ε1": -5.5, "ε2": 9.6}, "interband_ε2": {"0.5 eV": 28, "0.75 eV": 30, "1 eV": 33, "1.25 eV": 20, "1.5 eV": 13, "2 eV": 9.1, "3 eV": 7.3, "5 eV": 10}, "plasmonic_quality_−ε1/ε2_at_633_nm": 0.57, "colour_CIELAB": {"L*": 76, "a*": 0, "b*": 13, "C*": 13}, "sunlight_absorbed_by_an_opaque_piece_percent": 38, "daylight_through_a_10_nm_film_percent": 42, "width_of_hyperbolic_range_eV": 0.0, "absorption_of_a_small_sphere_in_water_um2_per_um3": {"400 to 700 nm": 28, "700 to 1350 nm": 5.9}, "mean_interband_ε2_from_800_to_2500_nm": 25}, "ground_state": {"method": "r²SCAN", "program": "dft", "energy_above_hull_meV_per_atom": 18, "magnetic_order": "none"}, "notes_on_the_results": {"notes": ["The free electrons' plasma energy is 5.76 eV (5.8 across c and 5.6 along c). The mean ε₁ first rises through zero at 2.81 eV, but with an ε₂ of 7.0 that is too damped to count as a plasmon. The lowest zero that is sharp, or has little loss, is the plasmon at 10.36 eV.", "Up to 8 eV, the mean ε₂ of the transitions between bands has local peaks of 35 at 0.9 eV and 11 at 4.9 eV. It is already over 1 at 0.3 eV, the lowest energy that is looked at, so no onset is given. A clear window, in which it stays under 1 just above the plasmon, is looked for only where the plasmon lies under 5 eV.", "Between 0.5 and 5 eV, a small sphere of it in water absorbs with its most prominent peak at 4.24 eV, where its cross-section for each volume is 43 μm² per μm³ and ε is 1.1 + 6.6i for the polarisation that absorbs most. The sphere's plasmon needs ε₁ near −3.5 and a small ε₂.", "From 4.87 eV to 5.12 eV, ε₁ is negative for one polarisation and positive for another. But to count as hyperbolic it has to be larger in size than ε₂ in both, and no such range is 0.05 eV wide. Within that stretch it comes nearest at 4.98 eV, where ε is −1.9 + 10i across c and 2.1 + 11i along c.", "The remaining notes are on the crystal's structure and ground state.", "Learned potentials relaxed some other structures of this formula and put them higher, and DFT didn't calculate them, so one may still be lower."]}, "run_times": {"this_property": ["r²SCAN single point with independent-particle optics (4 atoms, 810 k-points, 44 empty bands, k·p interpolation between the k-points): 12 min on 4 vCPUs (AMD EPYC)."]}}